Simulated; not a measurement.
{"formula": "Ti2SnC", "space_group": "P6_3/mmc", "property": "the elastic constants, and the bulk, shear and Young's moduli", "method": {"name": "small strains, starting from the crystal as relaxed in r²SCAN+D3", "program": "our DFT code", "run_in": "r²SCAN+D3", "as_run": ["Our DFT code strained the relaxed crystal, in r²SCAN+D3."], "in_general": "The cell is strained slightly along each independent direction, its atoms are relaxed, and the elastic constants are read from the stresses, in the ground state's own method and magnetic order. The moduli are Hill's means for a dense polycrystal at 0 K. They say how a perfect crystal gives at first, and nothing of when it yields or breaks. Our DFT code, VASP or ABINIT gives the forces and stresses, and our own scripts fit the constants to them. Outside our DFT code they also relax the atoms, and they correct VASP's stress for its cutoff."}, "notes": ["Our DFT code strained the relaxed crystal, in r²SCAN+D3."], "values": {"bulk_modulus_in_GPa": 153, "shear_modulus_in_GPa": 106, "Young's_modulus_in_GPa": 258}, "structure": {"cell": {"a": 3.145, "c": 13.66}, "sites": [["Ti", "4f", "1/3", "2/3", 0.5813], ["Sn", "2c", "1/3", "2/3", 0.25], ["C", "2a", 0, 0, 0]], "relaxed_in": "r²SCAN+D3", "starting_structure": "a calculated one from the Materials Project"}, "notes_on_the_results": {"notes": ["Elastic constants in GPa (atoms relaxed under strains of about 2%, x along a and y in the plane of a and b): C₁₁ = 291, C₁₂ = 88.5, C₁₃ = 81.1, C₃₃ = 293, C₄₄ = 109.", "A polycrystal, by Hill's mean: bulk modulus 153 GPa, shear modulus 106 GPa, Young's modulus 258 GPa, Poisson's ratio 0.22."]}, "run_times": {"this_calculation": ["Our DFT code, r²SCAN+D3 relaxation in a fixed cell for the elastic constants, 4 runs (8 atoms, 2,205 k-points): from 11 s (3 steps) to 1.9 min (5 steps) on 16 vCPUs (AMD EPYC), summing to 3.7 min."]}}